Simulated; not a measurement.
{"formula": "Sc5Pt3", "space_group": "P4/ncc", "property": "electric field gradients and quadrupole couplings", "method": {"name": "r²SCAN", "program": "dft", "known_error": "These runs use the DFT code's usual PAW data, as the ground state did."}, "notes": ["The gradients are for atoms at rest. Vzz is the tensor's principal value of largest size. A coupling is the size of eQVzz/h, for the isotope's tabulated quadrupole moment Q (Stone, IAEA, INDC(NDS)-0833, 2021). A site's number counts its element's sites in the structure's order.", "Spin–orbit coupling is left out, which can move the gradients at and beside Pt. In our tests it moved some heavy elements' by next to nothing, and Bi's in Bi₂Se₃ by over half.", "The gradients are those of the magnetic state, whose order, uneven filling of the orbitals or slight distortion can give a site a gradient or an asymmetry that the structure's symmetry forbids. Where it makes a site's atoms differ, the largest is given. An NQR line leaves out the hyperfine field of that order, which would split it."], "caution": "Some of these results are doubtful; see the notes after them.", "values": {"sites": {"Sc1": {"Vzz_1e21_V_per_m2": 1.51, "asymmetry": 0.0, "isotope": "45Sc", "quadrupole_coupling_size_MHz": 8.01, "highest_NQR_line_MHz": 1.72}, "Sc2": {"Vzz_1e21_V_per_m2": 1.28, "asymmetry": 0.51, "isotope": "45Sc", "quadrupole_coupling_size_MHz": 6.79, "highest_NQR_line_MHz": 1.42}, "Pt1": {"Vzz_1e21_V_per_m2": -7.63, "asymmetry": 0.0, "Vzz_axis": "along c (towards a neighbouring Pt)"}, "Pt2": {"Vzz_1e21_V_per_m2": -18.2, "asymmetry": 0.96, "Vzz_axis": "at 79° to its shortest bond (to Sc)"}}}, "structure": {"origin_choice": 2, "cell": {"a": 10.479, "c": 5.811}, "sites": [["Sc", "4b", 0.75, 0.25, 0], ["Sc", "16g", 0.0389, 0.1637, 0.137], ["Pt", "4c", 0.25, 0.25, 0.3932], ["Pt", "8f", 0.0943, 0.9057, 0.25]], "relaxed_in": "r²SCAN", "starting_structure": "a calculated one from the Alexandria database"}, "ground_state": {"method": "r²SCAN", "program": "dft", "energy_above_hull_meV_per_atom": 22, "magnetic_order": "ferromagnetic", "kind_of_order_is_decided_in_this_method": false}, "notes_on_the_results": {"notes": ["By Löwdin's projections in the DFT code, Pt1's d orbitals hold 8.99 electrons, and dxy + dx²−y² − (dxz + dyz)/2 − dz² is +0.09, with z along the axis of Vzz; Pt2's d orbitals hold 9.03 electrons, and dxy + dx²−y² − (dxz + dyz)/2 − dz² is −0.03, with z along the axis of Vzz. These counts move charge from anions to cations, so they compare only between sites with like neighbours, and to about 0.03 electron. A positive imbalance makes Vzz more positive, but uneven p orbitals, which aren't counted, often outweigh it.", "The gradient at Pt1 and Pt2 is what is left of large parts that cancel.", "At Sc1 and Sc2, a coarser mesh of k-points may change the gradient by up to a quarter, or by 0.04 × 10²¹ V/m² where it is small.", "We haven't compared a gradient at Pt1 and Pt2 with measurement, so the known error doesn't cover it.", "Where the asymmetry is near 1, Vzz's sign and axis say little.", "The remaining notes are on the crystal's structure and ground state.", "DFT often gives a metal weak moments that the real one lacks, so this one's may not be real.", "We don't give the band gap with spin–orbit coupling, which is in doubt."]}, "run_times": {"this_property": ["r²SCAN single point with electric field gradients (32 atoms, 160 k-points, spin-polarised): 2.4 min on 16 vCPUs (Intel Xeon).", "r²SCAN single point with electric field gradients on a coarser k-mesh as a check (32 atoms, 80 k-points, spin-polarised): 1.8 min on 16 vCPUs (Intel Xeon).", "r²SCAN single point (32 atoms, 160 k-points, spin-polarised): 95 s on 16 vCPUs (AMD EPYC).", "Together these used 93 vCPU-minutes."]}}